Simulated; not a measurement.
{"formula": "Mg4TeSe3", "space_group": "R3m", "property": "vacancy", "of": {"defect": "Te vacancy", "charge": 0}, "method": {"name": "r²SCAN+rVV10 supercell, relaxed in a fixed cell", "program": "dft", "known_error": "In 25 pure metals the vacancy's energy was 0.3 eV from the measured one on average and up to 1.1 eV off, and five vacancies other than O's in compounds with a gap were 0.2 to 1.1 eV too low; no alloy or metallic compound was checked, and of magnetic compounds only two oxides, whose O vacancies were 0.3 and 0.9 eV too high."}, "notes": ["It is in a supercell of 64 atoms that repeats every 11.3 Å.", "In the compound the chemical potential of Te is at most its element's, and wherever it is lower, the vacancy costs less by as much.", "Only the neutral defect was calculated, though in a crystal with a gap a charged one may cost less.", "The values leave out spin–orbit coupling.", "The remaining notes are on the crystal's structure and ground state.", "The gap in r²SCAN+rVV10 is typically 20 to 30% too narrow, by our tests.", "With spin–orbit coupling a gap in r²SCAN+rVV10 is usually too narrow, so it needn't be nearer the real one than the gap without."], "values": {"formation_energy_with_its_atom_put_in_its_element_eV": 3.2, "the_same_with_no_atom_moved_eV": 4.21, "element_as": "trigonal Te (space group P3_121)", "change_of_net_moment_muB": 0.0}, "structure": {"cell": {"a": 4.278, "c": 42.023}, "sites": [["Mg", "3a", 0, 0, 0], ["Mg", "3a", 0, 0, 0.2403], ["Mg", "3a", 0, 0, 0.4936], ["Mg", "3a", 0, 0, 0.7467], ["Te", "3a", 0, 0, 0.3065], ["Se", "3a", 0, 0, 0.0611], ["Se", "3a", 0, 0, 0.5547], ["Se", "3a", 0, 0, 0.8078]], "relaxed_in": "r²SCAN+rVV10", "starting_structure": "a calculated one, made by putting other elements into a structure from the Materials Project or the Crystallography Open Database and relaxing it with the learned potential PET-OMat"}, "ground_state": {"method": "r²SCAN+rVV10", "program": "dft", "energy_above_hull_meV_per_atom": 37, "magnetic_order": "none"}, "notes_on_the_results": {"notes": ["Relaxing moves the nearest atoms: 4 Mg by between 0.54 Å inwards and 0.20 Å outwards. The distances that shorten by 0.4 Å or more, to under 3.6 Å, are 3 Mg–Mg from 4.28 to 3.30 Å.", "The crystal's gap in r²SCAN+rVV10 is 2.17 eV, and the vacancy leaves no level deep in it, and no free electrons or holes. Its filled levels lie up to about 0.2 eV above the valence band, so any electrons that it frees lie there or lower.", "A learned potential (PET-OMat) gave DFT its first guess, and found no other low minimum by pushing the atoms around this vacancy. From the undistorted crystal, DFT reached the same energy."]}, "run_times": {"this_property": ["The learned potential PET-OMat, relaxations of a supercell with a vacancy (63 atoms, 1 defect position): 34 s on 16 vCPUs (AMD EPYC).", "r²SCAN+rVV10 relaxation in a fixed cell, 3 runs (4 k-points): from 42 s (64 atoms, 4 steps) to 68 s (63 atoms, 9 steps) on 16 vCPUs (Intel Xeon), summing to 2.8 min.", "r²SCAN+rVV10 single point, 6 runs (63 atoms): from 19 s (4 k-points) to 92 s (4 k-points, spin-polarised) on 16 vCPUs (Intel Xeon), summing to 5.9 min.", "r²SCAN+rVV10 single point, 2 runs (8 atoms): 8 s (32 k-points) and 13 s (96 k-points) on 4 vCPUs (Intel Xeon 6975P-C).", "Together these used 2.5 vCPU-hours.", "Its runs, timed or not, include those on the perfect crystal, but not any shared ones behind its element's energy."]}}